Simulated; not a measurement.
{"formula": "C9H5BrO2", "space_group": "P2_1", "property": "refractive index and optical absorption", "method": {"name": "r²SCAN+rVV10 by independent particles, moved to HSE06's gap, without excitons, local fields, phonons or spin–orbit coupling", "program": "dft", "known_error": "In our tests on three crystals of molecules or rare-gas atoms the refractive index was 6 to 9% too high, partly because their relaxed cells are denser than the measured ones."}, "notes": ["Local fields, which are strong in a molecule or a molecular ion, would lower the index most along its bonds, and can halve the birefringence, though they hardly changed a carbonate's.", "The onsets rest on HSE06's gap, which is too narrow in such crystals, and leave out excitons, which lower a real edge and so take back much of that error, or reverse it. In our two tests, that gap lay 0.3 and 0.4 eV above the measured edge of absorption.", "Coordinates of k are in the reciprocal axes of the conventional cell.", "The remaining notes are on the crystal's structure and ground state.", "In a crystal of molecules, the gap in r²SCAN+rVV10 was typically 35 to 45% narrower than by G₀W₀ in our tests."], "structure": {"cell": {"a": 3.82, "b": 5.594, "c": 17.143, "beta": 95.42}, "sites": [["C", "2a", 0.0574, 0, 0.1883], ["C", "2a", 0.1439, 0.1538, 0.1303], ["C", "2a", 0.1529, 0.058, 0.2663], ["C", "2a", 0.1529, 0.9431, 0.3966], ["C", "2a", 0.325, 0.3646, 0.151], ["C", "2a", 0.3346, 0.138, 0.4233], ["C", "2a", 0.3358, 0.2682, 0.2874], ["C", "2a", 0.4216, 0.424, 0.228], ["C", "2a", 0.442, 0.3189, 0.3706], ["H", "2a", 0.0832, 0.3356, 0.8264], ["H", "2a", 0.0626, 0.8018, 0.4328], ["H", "2a", 0.0717, 0.1107, 0.0693], ["H", "2a", 0.3986, 0.1546, 0.486], ["H", "2a", 0.4334, 0.0849, 0.7546], ["O", "2a", 0.0585, 0.8986, 0.3204], ["O", "2a", 0.3875, 0.9992, 0.6084], ["Br", "2a", 0.4459, 0.568, 0.0686]], "relaxed_in": "r²SCAN+rVV10", "starting_structure": "a measured one from the Crystallography Open Database"}, "values": {"refractive_index_at_long_wavelengths": 1.89, "electronic_permittivity": 3.58, "refractive_index_at_589_nm": 1.96, "refractive_index_at_589_nm_by_polarisation": {"along a": 1.73, "along b": 2.02, "perpendicular to the ab plane": 2.11}, "birefringence_at_long_wavelengths": 0.338, "birefringence_at_589_nm": 0.381, "abbe_number": 17, "onset_of_direct_absorption_at_1_per_μm_eV": 4.05, "onset_above_band_gap_eV": 0.07, "onset_of_direct_absorption_at_10_per_μm_eV": 4.08, "direct_absorption_at_589_nm_per_μm": 0, "efficiency_of_an_ideal_solar_cell_0.5_μm_thick_by_direct_absorption_percent": 0.0}, "ground_state": {"method": "r²SCAN+rVV10", "program": "dft", "energy_above_hull_meV_per_atom": 294, "magnetic_order": "none"}, "notes_on_the_results": {"notes": ["Every transition is moved up by 0.82 eV, which makes the least direct gap 4.05 eV, as in HSE06. The band gap in HSE06 is 3.98 eV, and without phonons nothing is absorbed between the two.", "The transition across r²SCAN+rVV10's least direct gap, at a point near k = (0.5, 0.43, 0), is weak: its Kane energy 2|p|²/m is 0.33 eV, as a mean over polarisations. Several states lie at each end, and the Kane energy is summed over those at one end. The first transition at that point whose mean Kane energy is 1 eV or more lies 0.09 eV higher. But absorption is strong just above that gap, so the transition across the least direct gap doesn't describe the edge.", "The polarisations' onsets lie close together: their spread, from where one reaches 1 per μm to where all do, is 0.04 eV.", "Up to 11 eV, the mean ε₂, smoothed by 0.1 eV, has peaks of 3.7 at 4.3 eV, 6.1 at 5.3 eV, 3.5 at 6.1 eV and 2.3 at 9.3 eV.", "The remaining notes are on the crystal's structure and ground state.", "Its volume ends 5% smaller than in the measured structure from which it began. The calculation leaves out thermal and zero-point expansion."]}, "run_times": {"this_property": ["HSE06 single point with band energies (34 atoms, 18 k-points, bands at 8 k-points): 23 s on 16 vCPUs (AMD EPYC).", "r²SCAN+rVV10 single point with independent-particle optics (34 atoms, 48 k-points, 24-point k-mesh for the optics, 146 bands, k·p interpolation between the k-points): 21 s on 16 vCPUs (AMD EPYC).", "r²SCAN+rVV10 single point with independent-particle optics (34 atoms, 48 k-points, 1 k-point for the optics, 49 empty bands): 17 s on 16 vCPUs (AMD EPYC).", "Together these used 16 vCPU-minutes."]}}